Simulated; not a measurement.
{"formula": "Li3NiCoMnO6", "space_group": "C2", "property": "the optical frequencies, with the atoms that move in each", "method": {"name": "lattice dynamics at Γ, starting from the crystal as relaxed in PBEsol", "program": "our DFT code", "run_in": "PBEsol", "as_run": ["Our DFT code calculated the vibrations at Γ by perturbation theory in PBEsol, for the relaxed crystal, in its magnetic order and averaged over that order's domains."], "in_general": "The harmonic frequencies at the zone centre of the primitive cell are calculated in the ground state's own method and magnetic order, for a metal or an insulator. They leave out the longitudinal shift, anharmonicity and the rest of the zone, so they can't show that a crystal is stable. Against 15 or more crystals' measurements, r²SCAN's and HSE06's highest frequency was typically 2 or 3% off, more if soft. Our DFT code gives the force constants, or VASP the forces on displaced atoms, from which our own scripts take them. The scripts impose the crystal's symmetry and the acoustic sum rule, and find the modes.", "caveats": ["The real crystal has Ni, Co and Mn mixed on one site. This is an ordered model of it."]}, "notes": ["Our DFT code calculated the vibrations at Γ by perturbation theory in PBEsol, for the relaxed crystal, in its magnetic order and averaged over that order's domains."], "values": {"lowest_optical_vibration_at_Γ_in_cm⁻¹": 182, "highest_vibration_at_Γ_without_the_longitudinal_shift_in_cm⁻¹": 578}, "structure": {"cell": {"a": 4.917, "b": 8.546, "c": 4.975, "beta": 109.34}, "sites": [["Li", "2a", 0, 0, 0], ["Li", "2a", 0, 0.3295, 0], ["Li", "2a", 0, 0.6709, 0], ["Ni", "2b", 0, 0.1651, 0.5], ["Co", "2b", 0, 0.8328, 0.5], ["Mn", "2b", 0, 0.4999, 0.5], ["O", "4c", 0.2247, 0.6659, 0.7259], ["O", "4c", 0.2494, 0.4903, 0.2766], ["O", "4c", 0.2478, 0.3417, 0.7216]], "relaxed_in": "PBEsol", "starting_structure": "a calculated one from the Materials Project"}, "notes_on_the_results": {"notes": ["Optical vibrations at Γ in cm⁻¹, each with the element that has the largest share of its kinetic energy: 182 (65% Ni), 216 (88% Li), 228 (91% Li), 252 (31% Mn), 253 (47% Ni), 266 (62% Ni), 294 (28% O), 304 (40% Mn), 316 (74% Li), 331 (77% Li), 346 (88% Li), 368 (65% Li), 371 (77% Li), 375 (59% O), 380 (72% O), 388 (82% O), 392 (65% Li), 421 (51% Li), 437 (88% O), 440 (86% O), 446 (78% O), 463 (88% O), 472 (92% O), 486 (86% O), 489 (81% O), 490 (70% O), 502 (82% O), 512 (92% O), 523 (74% O), 523 (78% O), 539 (43% O), 542 (99% O), 578 (100% O). In a polar crystal these are the transverse frequencies.", "Each element's frequency in cm⁻¹, if one of its atoms moved in every primitive cell, all in step, with the other atoms held, as a root mean square over sites and directions: Li 342, Ni 246, Co 352, Mn 331 and O 451. The root mean square of all the frequencies at Γ, with the three acoustic ones as zero, is 394 cm⁻¹."]}, "run_times": {"this_calculation": ["Our DFT code, PBEsol DFPT Γ-point phonons with their ground state (24 atoms, 120 k-points, spin-polarised): 36 min on 16 vCPUs (AMD EPYC)."]}}